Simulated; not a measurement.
{"material": "amorphous Zr₆₃Bi₂₆Nb₆Ta₅ oxide", "family": "optical oxide films and glasses", "design": {"base": "Zr", "second": "Bi", "second_percent": 26, "third": "Nb", "third_percent": 6, "fourth": "Ta", "fourth_percent": 5}, "nominal_atomic_percent": {"Bi": 8.89, "Nb": 2.05, "O": 65.81, "Ta": 1.71, "Zr": 21.54}, "method": "One cell of this glass, which learned potentials quenched from the melt and DFT then relaxed. One cell's values scatter about the glass's. Springs kept the hot anions from pairing. So fast a quench leaves more disorder than a real glass has, and the composition may really crystallise or unmix. VASP then calculated the cells in r²SCAN+rVV10 at one k-point, without spin. A cell counts as relaxed if no force is over 0.15 eV/Å. A learned potential proposes how the ions follow a strain or a field, and directions in which it slides are pinned. That can leave one cell's modulus a fifth too high. The moduli are Voigt's averages, an upper bound. Neighbours are counted within 1.32 times the cation's usual distance to its three nearest anions, and their means are over the cations. The mean bond length averages each kind of bond's median. The formation energy is from the elements' crystals and molecules, whose runs had their own cutoff and k-meshes, with no correction. The electrons' responses are plain r²SCAN's. The spectrum is of independent electrons on a finer mesh, with the empty bands raised by HSE06's shift. Tauc's line is fitted where α is 30,000 to 200,000 per cm, and no gap is given where it ends well below the cells' lowest transitions. The index is at 633 nm, from ε∞ in a finite field, with that spectrum's dispersion.", "check_against_measurements": {"summary": "Against measurements on dense films and bulk glasses of oxides and oxynitrides, this method's mean error, and its root-mean-square error in a change, were: density 1% low and 5% (45 cases); Young's modulus 18% low and 21% (29 cases); index 1% high and 3% (34 cases); dielectric constant κ 3% low and 37% (76 cases); Tauc gap 13% low and 23% (31 cases, and 1 with no value). Over amorphous materials of all sorts, they were 1% high and 2% for 50 bond lengths, and 1% high and 13% for 53 coordination numbers. No formation energy or thermal conductivity was compared.", "properties": {"density": {"bar": "met", "least_change_taken_as_resolved": "12%"}, "Young's modulus": {"bar": "missed, with an error in a change of 21% (23% among films), against a bar of 11% and 64% for predicting no change", "least_change_taken_as_resolved": "26%"}, "refractive index": {"bar": "missed, with an error in a change of 4.1% among films, against a bar of 3.5% and 19% for predicting no change", "least_change_taken_as_resolved": "7%"}, "dielectric constant κ": {"bar": "missed, with an error in a change of 37% (45% among films), against a bar of 15% and 90% for predicting no change", "least_change_taken_as_resolved": "57%"}, "Tauc gap": {"bar": "missed, with an error in a change of 23%, against a bar of 9% and 39% for predicting no change", "least_change_taken_as_resolved": "26%"}, "mean bond length": {"bar": "missed, with an error in a change of 2.7% among films, against a bar of 2% and 22% for predicting no change", "least_change_taken_as_resolved": "4%"}, "mean coordination number": {"bar": "missed, with an error in a change of 13% (15% among films), against a bar of 10% and 69% for predicting no change", "least_change_taken_as_resolved": "17%"}}}, "atoms_in_the_cell": {"Bi": 9, "Nb": 2, "O": 65, "Ta": 1, "Zr": 22}, "density_g_per_cm3": 6.542, "youngs_modulus_gpa": 118.155, "mean_coordination": 6.147, "mean_bond_length_angstrom": 2.16, "formation_energy_ev_per_atom": -3.047, "bulk_modulus_gpa": 107.323, "shear_modulus_gpa": 44.874, "failures": [], "structure_from_the_learned_potential": {"cubic_cell_side_angstrom": 11.061, "positions_angstrom": {"Bi": [[9.944, 6.897, 3.641], [9.808, 6.039, 10.782], [7.358, 9.551, 2.417], [0.316, 10.812, 8.919], [6.716, 5.277, 8.928], [5.234, 7.546, 5.66], [2.0, 6.235, 4.65], [0.233, 9.275, 1.26], [6.095, 2.629, 6.754]], "Nb": [[1.194, 7.171, 8.359], [3.523, 7.015, 0.151]], "O": [[3.853, 3.041, 1.865], [10.542, 3.426, 7.664], [2.17, 2.689, 7.63], [0.786, 2.368, 1.972], [7.06, 1.386, 8.555], [8.511, 1.83, 10.702], [7.891, 3.892, 7.449], [6.305, 3.193, 10.568], [9.481, 0.923, 7.456], [2.319, 3.085, 10.443], [3.7, 6.036, 5.958], [8.796, 6.857, 6.536], [4.527, 0.558, 7.216], [2.621, 4.543, 3.435], [10.874, 1.99, 9.762], [2.688, 11.051, 4.633], [8.985, 2.6, 2.022], [10.902, 5.751, 8.951], [2.718, 0.121, 2.119], [0.216, 5.714, 2.414], [4.543, 4.1, 8.748], [0.007, 10.952, 4.77], [6.706, 1.425, 1.536], [7.78, 6.416, 3.776], [4.678, 7.993, 10.018], [3.943, 3.121, 5.598], [2.038, 10.662, 7.097], [6.766, 3.682, 4.852], [5.16, 10.183, 2.669], [3.27, 8.521, 4.972], [2.265, 10.507, 9.788], [5.365, 1.85, 3.69], [0.875, 7.498, 6.471], [10.416, 9.587, 6.597], [7.848, 9.648, 8.765], [7.26, 10.216, 0.373], [9.326, 2.164, 4.909], [1.226, 9.076, 3.448], [3.416, 7.945, 1.749], [7.907, 9.599, 6.208], [1.913, 7.406, 10.411], [6.234, 5.895, 6.805], [5.286, 8.973, 7.256], [10.418, 10.696, 10.857], [4.594, 1.41, 11.004], [1.388, 4.724, 5.969], [5.191, 5.597, 0.304], [5.528, 10.401, 9.445], [8.227, 5.287, 1.21], [8.633, 4.287, 10.054], [0.026, 4.278, 0.104], [8.188, 0.151, 3.661], [6.503, 3.877, 2.243], [2.727, 8.22, 8.077], [10.837, 8.404, 8.918], [7.887, 7.176, 9.4], [7.059, 0.964, 5.879], [2.181, 5.419, 8.548], [6.63, 7.789, 1.057], [5.095, 5.808, 3.47], [1.297, 2.183, 4.932], [2.824, 5.239, 0.551], [9.528, 8.324, 1.964], [10.74, 0.079, 2.154], [9.774, 4.858, 4.894]], "Ta": [[7.754, 3.453, 0.758]], "Zr": [[3.251, 4.411, 7.18], [10.354, 1.529, 0.711], [10.875, 3.389, 5.707], [3.304, 9.447, 3.164], [7.907, 5.305, 5.628], [9.205, 0.125, 5.592], [7.529, 2.04, 3.584], [4.612, 1.082, 1.962], [2.868, 1.344, 6.226], [6.503, 0.911, 10.505], [8.997, 2.425, 8.659], [9.069, 8.434, 7.627], [6.46, 6.024, 2.03], [3.634, 9.942, 8.522], [6.557, 10.591, 7.412], [1.457, 4.279, 1.677], [4.178, 3.63, 10.83], [0.863, 3.823, 9.265], [6.634, 8.654, 10.212], [1.166, 0.839, 3.376], [4.603, 3.845, 3.652], [1.217, 9.477, 5.609]]}}, "structure_relaxed_by_dft": {"cubic_cell_side_angstrom": 11.036, "positions_angstrom": {"Bi": [[9.899, 6.9, 3.701], [9.756, 6.084, 10.741], [7.363, 9.501, 2.417], [0.332, 10.787, 8.903], [6.658, 5.249, 8.944], [5.249, 7.532, 5.627], [2.015, 6.249, 4.624], [0.236, 9.217, 1.25], [6.043, 2.608, 6.754]], "Nb": [[1.195, 7.145, 8.33], [3.51, 6.99, 0.135]], "O": [[3.863, 3.024, 1.862], [10.504, 3.413, 7.648], [2.136, 2.685, 7.59], [0.782, 2.371, 1.954], [7.034, 1.392, 8.528], [8.486, 1.818, 10.684], [7.86, 3.882, 7.438], [6.295, 3.178, 10.547], [9.446, 0.911, 7.444], [2.31, 3.074, 10.396], [3.714, 6.036, 5.963], [8.79, 6.841, 6.483], [4.536, 0.579, 7.184], [2.613, 4.518, 3.437], [10.839, 1.996, 9.753], [2.696, 11.025, 4.612], [8.962, 2.588, 2.022], [10.854, 5.747, 8.898], [2.71, 0.106, 2.099], [0.214, 5.739, 2.449], [4.545, 4.079, 8.706], [0.037, 10.966, 4.785], [6.686, 1.415, 1.545], [7.75, 6.4, 3.773], [4.677, 7.954, 9.973], [3.949, 3.123, 5.597], [2.043, 10.654, 7.087], [6.725, 3.683, 4.83], [5.147, 10.149, 2.673], [3.263, 8.497, 4.958], [2.269, 10.441, 9.811], [5.339, 1.831, 3.703], [0.874, 7.476, 6.437], [10.39, 9.551, 6.566], [7.838, 9.644, 8.739], [7.258, 10.19, 0.371], [9.309, 2.171, 4.905], [1.207, 9.062, 3.436], [3.407, 7.906, 1.74], [7.884, 9.551, 6.18], [1.894, 7.383, 10.378], [6.233, 5.892, 6.787], [5.27, 8.955, 7.238], [10.377, 10.654, 10.83], [4.576, 1.389, 10.969], [1.389, 4.736, 5.984], [5.188, 5.574, 0.266], [5.521, 10.376, 9.419], [8.222, 5.294, 1.214], [8.6, 4.287, 10.039], [0.026, 4.316, 0.108], [8.201, 0.133, 3.647], [6.474, 3.876, 2.23], [2.72, 8.207, 8.046], [10.813, 8.395, 8.891], [7.913, 7.169, 9.379], [7.051, 0.96, 5.833], [2.19, 5.417, 8.563], [6.604, 7.768, 1.044], [5.069, 5.814, 3.468], [1.324, 2.202, 4.891], [2.821, 5.216, 0.566], [9.467, 8.315, 1.975], [10.723, 0.069, 2.154], [9.772, 4.857, 4.879]], "Ta": [[7.745, 3.453, 0.769]], "Zr": [[3.225, 4.418, 7.155], [10.325, 1.506, 0.714], [10.869, 3.379, 5.691], [3.302, 9.416, 3.143], [7.886, 5.253, 5.651], [9.199, 0.112, 5.584], [7.499, 2.008, 3.604], [4.602, 1.069, 1.959], [2.858, 1.344, 6.194], [6.493, 0.91, 10.485], [8.957, 2.423, 8.642], [9.048, 8.399, 7.615], [6.451, 6.019, 2.034], [3.633, 9.92, 8.513], [6.548, 10.568, 7.37], [1.423, 4.298, 1.697], [4.158, 3.595, 10.815], [0.836, 3.825, 9.248], [6.628, 8.638, 10.177], [1.172, 0.843, 3.348], [4.602, 3.838, 3.654], [1.222, 9.458, 5.594]]}}, "run_times": ["melt and quench on the learned potential PET-MAD-S 1.6 (with VASP's single points, to correct its pressure), 6 runs (96 to 102 atoms): 5,516 to 8,017 s each on 4 vCPUs (AMD EPYC).", "r²SCAN+rVV10 relaxation in VASP, 6 runs (96 to 102 atoms): 503 to 964 s each on 16 vCPUs (AMD EPYC, Intel Xeon).", "r²SCAN response to a field in VASP, 4 runs (96 to 102 atoms): 2,402 to 3,431 s each on 16 vCPUs (AMD EPYC, Intel Xeon).", "r²SCAN response to a field in VASP (again, by damped steps, as the Born charges had missed their sum rule), 4 runs (96 to 102 atoms): 3,546 to 5,805 s each on 16 vCPUs (AMD EPYC).", "r²SCAN+rVV10 force constants in VASP, 4 runs (96 to 102 atoms): 485 to 868 s each on 16 vCPUs (AMD EPYC, Intel Xeon).", "r²SCAN+rVV10 elastic constants in VASP, 6 runs (96 to 102 atoms): 719 to 1,311 s each on 16 vCPUs (AMD EPYC, Intel Xeon).", "HSE06 levels in VASP, 4 runs (96 to 102 atoms): 175 to 399 s each on 16 vCPUs (AMD EPYC, Intel Xeon).", "r²SCAN optical spectrum in VASP, 4 runs (96 to 102 atoms): 496 to 1,058 s each on 16 vCPUs (AMD EPYC, Intel Xeon)."]}